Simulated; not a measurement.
{"formula": "ZnSbAsO6", "space_group": "P-31c", "property": "Bader charges", "method": {"name": "r²SCAN, with Bader's analysis of the density", "program": "our DFT code", "known_error": "In our tests on over 100 crystals, our DFT code's and VASP's mean charges of an element differed by 0.01 e in the median, and by about 0.3 e at most, in perchlorates, where our DFT code's match a calculation with all the electrons."}, "notes": ["A Bader charge is not an oxidation state: in a salt it's usually smaller, and in an alloy it also counts how the atoms share the space.", "Our own script averages the atoms' charges, and gives any maximum of the density on a bond between two like atoms of a non-metal or metalloid to those atoms.", "The values leave out spin–orbit coupling.", "The remaining notes are on the crystal's structure and ground state.", "The gap in r²SCAN is typically 20 to 30% too narrow, by our tests."], "values": {"mean_charges_e": {"Zn": 1.46, "Sb": 3.07, "As": 2.86, "O": -1.23}, "mean_basin_volumes_Å3": {"Zn": 9.3, "Sb": 8.9, "As": 5.8, "O": 12.1}}, "structure": {"cell": {"a": 4.994, "c": 8.97}, "sites": [["Zn", "2b", 0, 0, 0], ["Sb", "2c", "1/3", "2/3", 0.25], ["As", "2d", "2/3", "1/3", 0.25], ["O", "12i", 0.0215, 0.3685, 0.6347]], "relaxed_in": "r²SCAN", "starting_structure": "a calculated one from the Alexandria database"}, "ground_state": {"method": "r²SCAN", "program": "our DFT code", "energy_above_hull_meV_per_atom": 53, "magnetic_order": "none"}, "run_times": {"this_property": ["Our DFT code, r²SCAN single point with Bader charges (18 atoms, 320 k-points): 16 s on 4 vCPUs (AMD EPYC)."]}}